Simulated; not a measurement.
{"formula": "Y4MgZn2Ga", "space_group": "R-3m", "property": "orbital make-up of the electronic states", "method": {"name": "r²SCAN, with Löwdin's projections of the states", "program": "our DFT code", "known_error": "In our tests on 61 crystals, our DFT code and VASP agreed within 0.05 eV on a centre and 1 point on a share nine times in ten, but another choice of orbitals often changes a share by 10 to 60% of itself, and typically moves a centre by 0.1 eV, or by 0.3 for an early metal's d and 0.7 for a metal's p."}, "notes": ["Our DFT code projects the states on free atoms' orbitals, made orthogonal by Löwdin's method, and our own script averages over energy, so counts and shares are approximate.", "A shell's centre is the mean energy of the middle 80% of its filled states, over all its element's atoms, and its marks are the means around their 10% and 90% points. Its count includes its share of the bonds, so a formally empty shell has one too.", "In our tests against measurement (in arXiv:1505.05245 and arXiv:2007.11150), r²SCAN put the d states of Zn and Cd 1.6 to 3.2 eV too high.", "Energies are from the Fermi level, and states are counted down to −17 eV. A shell may have gaps between its marks, so its centre is a mean and needn't be a level. Weight in a distant band can pull a mark far out, and the centre too.", "Densities of states are of both spins, and are converged to about 5%, except beside narrow peaks and in dips. Those at the Fermi level are averaged over about 0.1 eV, so beside a steep edge they take in its tail.", "The rest of the states lies in shells that aren't named, such as most elements' outer s, or in no orbital, as between the atoms. Most metals' empty p shells aren't projected on, so their neighbours' counts and shares take in part of that weight.", "The d shell of Y is wide enough to take in part of the neighbours' states, so its weight in the filled states and at the Fermi level can be too high."], "structure": {"cell": {"a": 5.115, "c": 25.206}, "sites": [["Y", "6c", 0, 0, 0.1297], ["Y", "6c", 0, 0, 0.3809], ["Mg", "3a", 0, 0, 0], ["Zn", "6c", 0, 0, 0.2601], ["Ga", "3b", 0, 0, 0.5]], "relaxed_in": "r²SCAN", "starting_structure": "a calculated one from the Alexandria database"}, "values": {"filled_shells": {"Y 4d": {"electrons_per_atom": 2.4, "centre_eV": -1.55, "lower_mark_eV": -4.5, "upper_mark_eV": -0.2}, "Zn 3d": {"electrons_per_atom": 9.9, "centre_eV": -7.06, "lower_mark_eV": -7.1, "upper_mark_eV": -7.0}, "Ga 4s": {"electrons_per_atom": 1.2, "centre_eV": -6.29, "lower_mark_eV": -7.2, "upper_mark_eV": -4.2}, "Ga 4p": {"electrons_per_atom": 2.7, "centre_eV": -1.68, "lower_mark_eV": -3.9, "upper_mark_eV": -0.4}}, "states_at_the_fermi_level_per_eV_per_atom": 0.8, "mean_states_per_eV_per_atom_in_ranges_from_the_fermi_level": {"−1.5 to 0 eV": 0.71, "−0.3 to 0 eV": 0.84, "0 to 0.3 eV": 0.66, "0 to 1.5 eV": 0.69}, "shares_at_the_fermi_level_percent": {"Y 4d": 78, "Ga 4p": 6, "Zn 3d": 1, "the rest": 16}, "states_at_the_fermi_level_per_eV_per_atom_of_its_element": {"Y 4d": 1.24, "Zn 3d": 0.017, "Ga 4s": 0.017, "Ga 4p": 0.36}}, "ground_state": {"method": "r²SCAN", "program": "our DFT code", "energy_above_hull_meV_per_atom": 36, "magnetic_order": "none"}, "notes_on_the_results": {"notes": ["Within 1.5 eV of the Fermi level the density of states, per eV and atom and averaged over about 0.1 eV, is highest (1.15) at +1.45 eV. Within 1.5 eV of the Fermi level it is lowest (0.35) at +0.80 eV."]}, "run_times": {"this_property": ["Our DFT code, r²SCAN single point with density of states (8 atoms, 8×8×8 k-mesh, 15×15×15 k-mesh for the density of states): 23 s on 16 vCPUs (AMD EPYC)."]}}